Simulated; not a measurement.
{"formula": "C19H15N3O2", "space_group": "P-1", "property": "spin–orbit splittings at the band edges", "method": {"name": "r²SCAN with spin–orbit coupling", "program": "dft", "known_error": "In our tests on 11 semiconductors with no atom heavier than tellurium, r²SCAN's split-off energies were typically 5% under the measured ones (in Carrier and Wei, arXiv:cond-mat/0403409), while its gaps are usually too narrow, and its spin splittings have had only one test against measurement (Sakano et al., arXiv:1205.3005)."}, "notes": ["The bands, and so the gap, were made self-consistent with spin–orbit coupling, with no atom moved.", "The crystal has an inversion, which with time reversal keeps every level twofold, so no band's spins are split.", "Coordinates of k are in the reciprocal axes of the conventional cell.", "The remaining notes are on the crystal's structure and ground state.", "In a crystal of molecules, the gap in r²SCAN+rVV10 was typically 35 to 45% narrower than by G₀W₀ in our tests."], "structure": {"cell": {"a": 8.166, "b": 9.452, "c": 11.195, "alpha": 65.54, "beta": 70.61, "gamma": 88.51}, "sites": [["C", "2i", 0.0313, 0.2239, 0.0139], ["C", "2i", 0.1218, 0.4039, 0.2285], ["C", "2i", 0.1794, 0.8713, 0.369], ["C", "2i", 0.1847, 0.74, 0.3459], ["C", "2i", 0.2258, 1.0088, 0.5013], ["C", "2i", 0.2302, 0.875, 0.4777], ["C", "2i", 0.2439, 0.6058, 0.4299], ["C", "2i", 0.2711, 0.1509, 0.6302], ["C", "2i", 0.278, 0.0144, 0.6059], ["C", "2i", 0.2884, 0.7381, 0.5642], ["C", "2i", 0.2949, 0.6049, 0.5349], ["C", "2i", 0.3224, 0.1553, 0.7331], ["C", "2i", 0.3185, 0.3524, 0.9318], ["C", "2i", 0.3398, 0.8798, 0.6918], ["C", "2i", 0.3409, 0.7431, 0.6702], ["C", "2i", 0.3824, 0.023, 0.8182], ["C", "2i", 0.3906, 0.8892, 0.7984], ["C", "2i", 0.3919, 0.6004, 0.7647], ["C", "2i", 0.4117, 0.5283, 0.1453], ["H", "2i", 0.0335, 0.6882, 0.9548], ["H", "2i", 0.0084, 0.4357, 0.1974], ["H", "2i", 0.0345, 0.8931, 0.911], ["H", "2i", 0.0332, 0.2476, 0.9095], ["H", "2i", 0.0902, 0.3839, 0.3374], ["H", "2i", 0.1382, 0.9763, 0.3037], ["H", "2i", 0.1668, 0.2996, 0.216], ["H", "2i", 0.1471, 0.7385, 0.2621], ["H", "2i", 0.1831, 0.1122, 0.4355], ["H", "2i", 0.2247, 0.2514, 0.5643], ["H", "2i", 0.2511, 0.5027, 0.4098], ["H", "2i", 0.3184, 0.261, 0.7489], ["H", "2i", 0.3427, 0.5018, 0.5956], ["H", "2i", 0.4224, 0.0279, 0.8998], ["H", "2i", 0.4369, 0.7904, 0.8654], ["O", "2i", 0.2064, 0.223, 0.0165], ["O", "2i", 0.2537, 0.5377, 0.1362], ["N", "2i", 0.267, 0.4772, 0.8468], ["N", "2i", 0.4441, 0.396, 0.2368], ["N", "2i", 0.4764, 0.3421, 0.9415]], "relaxed_in": "r²SCAN+rVV10", "starting_structure": "a measured one from the Crystallography Open Database"}, "values": {"r²SCAN_gap_without_the_coupling_eV": 2.07, "r²SCAN_gap_with_the_coupling_eV": 2.07, "valence_top_at": "zone-boundary point k = (0.5, 0.5, 0.5)", "conduction_bottom_at": "zone-boundary point k = (0, 0.5, 0.5)", "valence_spin_splitting_meV": 0, "valence_spin_splitting_coefficient_α_eV_Å": 0, "conduction_spin_splitting_meV": 0, "conduction_spin_splitting_coefficient_α_eV_Å": 0}, "ground_state": {"method": "r²SCAN+rVV10", "program": "dft", "energy_above_hull_meV_per_atom": 212, "magnetic_order": "none"}, "notes_on_the_results": {"notes": ["Without the coupling, neither edge is a threefold level that lies clear of the other bands, so no split-off energy is given.", "The remaining notes are on the crystal's structure and ground state.", "Its volume ends 7% smaller than in the measured structure from which it began. The calculation leaves out thermal and zero-point expansion."]}, "run_times": {"this_property": ["r²SCAN single point, 2 runs (78 atoms): 19 s (18 k-points) and 44 s (64 k-points) on 16 vCPUs (Intel Xeon).", "r²SCAN single point with band energies, 2 runs (78 atoms, 18 k-points): 46 s (bands at 29 k-points) and 48 s (bands at 76 k-points) on 16 vCPUs (Intel Xeon).", "r²SCAN+SOC single point with band energies (78 atoms, 18 k-points, with a search for the band edges over many further k-points): 65 s on 16 vCPUs (Intel Xeon).", "Together these used 59 vCPU-minutes."]}}